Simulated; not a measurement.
{"formula": "PdP2S6", "space_group": "C2", "property": "spin–orbit splittings at the band edges", "method": {"name": "r²SCAN with spin–orbit coupling", "program": "dft", "known_error": "In our tests on 11 semiconductors with no atom heavier than tellurium, r²SCAN's split-off energies were typically 5% under the measured ones (in Carrier and Wei, arXiv:cond-mat/0403409), while its gaps are usually too narrow, and its spin splittings have had only one test against measurement (Sakano et al., arXiv:1205.3005)."}, "notes": ["The bands, and so the gap, were made self-consistent with spin–orbit coupling, with no atom moved.", "Coordinates of k are in the reciprocal axes of the conventional cell."], "caution": "The crystal's structure or ground state is in some doubt; see the notes after the results.", "structure": {"cell": {"a": 5.796, "b": 10.041, "c": 6.71, "beta": 106.09}, "sites": [["Pd", "2a", 0, 0, 0], ["P", "4c", 0.0541, 0.6668, 0.1678], ["S", "4c", 0.2357, 0.8402, 0.2465], ["S", "4c", 0.2389, 0.1591, 0.244], ["S", "4c", 0.2406, 0.0012, 0.7556]], "relaxed_in": "r²SCAN+rVV10", "starting_structure": "a calculated one from the Alexandria database"}, "values": {"r²SCAN_gap_without_the_coupling_eV": 0.71, "r²SCAN_gap_with_the_coupling_eV": 0.7, "valence_top_at": "near k = (0.32, 0.99, 0.1)", "conduction_bottom_at": "near k = (0.32, 0.01, −0.24)", "valence_spin_splitting_meV": 10, "conduction_spin_splitting_meV": 18}, "ground_state": {"method": "r²SCAN+rVV10", "program": "dft", "energy_above_hull_meV_per_atom": 48, "magnetic_order": "none"}, "notes_on_the_results": {"notes": ["Without the coupling, neither edge is a threefold level that lies clear of the other bands, so no split-off energy is given.", "Spins at the valence edge: the band's two branches lie 10 meV apart, with their spins roughly along [1 0 1]. The edge is a valley away from the k-points at which time reversal makes them meet, so it has no linear coefficient.", "Spins at the conduction edge: the band's two branches lie 18 meV apart, with their spins roughly along [3 0 2]. The edge is a valley away from the k-points at which time reversal makes them meet, so it has no linear coefficient. Of such points the band comes nearest to the edge at the zone-boundary point k = (0, 1, 0.5), 199 meV higher, near which its branches part by 2αk, with α of 0.07 eV Å along [2 0 −1], under 0.05 along [0 1 0], and next to nothing at right angles to both.", "The remaining notes are on the crystal's structure and ground state.", "At its size, the gap in r²SCAN+rVV10 is typically 20 to 40% too narrow, by our tests, and can be under half the real one."]}, "run_times": {"this_property": ["r²SCAN single point, 2 runs (9 atoms): 7 s (48 k-points) and 18 s (245 k-points) on 4 vCPUs (AMD EPYC).", "r²SCAN single point with band energies (9 atoms, 108 k-points, bands at 217 k-points): 12 s on 16 vCPUs (AMD EPYC).", "r²SCAN single point with band energies, 2 runs (9 atoms, 108 k-points): 14 s (bands at 34 k-points) and 20 s (bands at 47 k-points) on 4 vCPUs (AMD EPYC).", "r²SCAN+SOC single point with band energies (9 atoms, 100 k-points, with a search for the band edges over many further k-points): 25 s on 16 vCPUs (AMD EPYC).", "Together these used 14 vCPU-minutes."]}}